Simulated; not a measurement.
{"formula": "Cs2Ni(NO3)4", "space_group": "P-1", "property": "Bader charges", "method": {"name": "r²SCAN+U (U = 2.4 eV on Ni), with Bader's analysis of the density", "program": "our DFT code", "known_error": "In our tests on over 100 crystals, our DFT code's and VASP's mean charges of an element differed by 0.01 e in the median, and by about 0.3 e at most, in perchlorates, where our DFT code's match a calculation with all the electrons."}, "notes": ["Sites are numbered by element in the order of the structure's list, and are given only where an element's atoms differ by 0.05 e or more.", "A Bader charge is not an oxidation state: in a salt it's usually smaller, and in an alloy it also counts how the atoms share the space.", "Our own script averages the atoms' charges, and gives any maximum of the density on a bond between two like atoms of a non-metal or metalloid to those atoms.", "The remaining notes are on the crystal's structure and ground state.", "In our tests on oxides of divalent Mn or Ni, the gap in r²SCAN with a U was mostly too narrow, by up to 1.8 eV.", "r²SCAN+U can choose the wrong magnetic order, or give one to a crystal that really has none."], "caution": "The crystal's structure or ground state is in some doubt; see the notes after the results.", "structure": {"cell": {"a": 6.262, "b": 7.762, "c": 13.317, "alpha": 88.46, "beta": 78.64, "gamma": 72.3}, "sites": [["Cs", "2i", 0.159, 0.2208, 0.0966], ["Cs", "2i", 0.3502, 0.2973, 0.4208], ["Ni", "2i", 0.4392, 0.7645, 0.2356], ["N", "2i", 0.0053, 0.8731, 0.3766], ["N", "2i", 0.242, 0.4661, 0.7052], ["N", "2i", 0.3068, 0.6525, 0.0935], ["N", "2i", 0.3157, 0.9609, 0.8102], ["O", "2i", 0.0708, 0.7129, 0.4007], ["O", "2i", 0.0946, 0.5854, 0.6749], ["O", "2i", 0.129, 0.9302, 0.3024], ["O", "2i", 0.1755, 0.0188, 0.5785], ["O", "2i", 0.1809, 0.0669, 0.878], ["O", "2i", 0.2295, 0.4242, 0.7982], ["O", "2i", 0.2452, 0.5998, 0.0221], ["O", "2i", 0.3088, 0.8061, 0.7962], ["O", "2i", 0.3052, 0.5753, 0.1784], ["O", "2i", 0.3803, 0.7904, 0.0871], ["O", "2i", 0.4256, 0.3752, 0.6442], ["O", "2i", 0.476, 0.0086, 0.7505]], "relaxed_in": "r²SCAN+U (U = 2.4 eV on Ni)", "starting_structure": "a calculated one from the Materials Project"}, "values": {"mean_charges_e": {"Cs": 0.94, "Ni": 1.37, "N": 0.89, "O": -0.57}, "charges_of_unlike_sites_e": {"O1": -0.56, "O2": -0.5, "O3": -0.62, "O4": -0.54, "O5": -0.54, "O6": -0.56, "O7": -0.5, "O8": -0.54, "O9": -0.56, "O10": -0.62, "O11": -0.61, "O12": -0.65}, "mean_basin_volumes_Å3": {"Cs": 36.5, "Ni": 9.5, "N": 5.9, "O": 16.0}}, "ground_state": {"method": "r²SCAN+U", "program": "our DFT code", "energy_above_hull_meV_per_atom": 0, "magnetic_order": "ferromagnetic", "kind_of_order_is_decided_in_this_method": false}, "notes_on_the_results": {"notes": ["The remaining notes are on the crystal's structure and ground state.", "The magnetic order is undecided, since the lowest states are too close to rank with confidence."]}, "run_times": {"this_property": ["Our DFT code, r²SCAN+U single point with Bader charges (38 atoms, 80 k-points, spin-polarised): 99 s on 16 vCPUs (AMD EPYC)."]}}